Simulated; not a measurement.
{"formula": "TaIrTe4", "space_group": "Pmn2_1", "property": "dilute substitutional solute", "of": {"solute": "Cu"}, "method": {"name": "r²SCAN+rVV10 supercell, relaxed in a fixed cell and corrected for its strain", "program": "dft", "known_error": "In pure non-magnetic metals, plain r²SCAN missed 22 measured heats of solution by 0.13 eV on average and up to 0.5, 32 changes of volume by 0.6 Å³ and up to 3.8, with transition metals' the worst, and 18 bindings with a vacancy by 0.07 eV and up to 0.2, and all three heats at saturation were 0.3 to 0.7 eV too high; no compound was checked."}, "notes": ["One atom of Cu took the place of one of Ir or Ta or Te in a supercell of 72 atoms that repeats every 11.4 Å, and the atoms were relaxed in the fixed cell. Each of 12 unlike sites was calculated.", "An element's sites are numbered in the order in which the structure lists them.", "The values leave out spin–orbit coupling."], "caution": "Some of these results are doubtful; see the notes after them.", "structure": {"cell": {"a": 3.805, "b": 12.533, "c": 13.454}, "sites": [["Ir", "2a", 0, 0.0349, 0], ["Ir", "2a", 0, 0.2537, 0.4928], ["Ta", "2a", 0, 0.5543, 0.0045], ["Ta", "2a", 0, 0.7699, 0.4914], ["Te", "2a", 0, 0.0644, 0.398], ["Te", "2a", 0, 0.1773, 0.8506], ["Te", "2a", 0, 0.3489, 0.1055], ["Te", "2a", 0, 0.3936, 0.6454], ["Te", "2a", 0, 0.5649, 0.3923], ["Te", "2a", 0, 0.694, 0.857], ["Te", "2a", 0, 0.8459, 0.0943], ["Te", "2a", 0, 0.9134, 0.6358]], "relaxed_in": "r²SCAN+rVV10", "starting_structure": "a calculated one from the Materials Project"}, "values": {"replaces": "Ir", "site": ["Ir", "2a", 0, 0.0349, 0], "heat_of_solution_from_its_element_eV": 0.74, "chemical_potential_of_the_replaced_atom_for_that_heat_from_its_element_eV": -1.03, "heat_of_solution_at_saturation_eV": 1.03, "change_of_volume_Å3_per_solute_atom": -0.8}, "ground_state": {"method": "r²SCAN+rVV10", "program": "dft", "energy_above_hull_meV_per_atom": 0, "magnetic_order": "none"}, "notes_on_the_results": {"notes": ["Its heat of solution on Ir1 is 0.74 eV, counted from fcc Cu (space group Fm-3m). That is for the growth of the host that favours the solute most, with a chemical potential, counted from the element at 0 K, of −1.03 eV for Ir, in equilibrium with solid TaTe₄ from the Materials Project. The heat would be 0.85 eV on Ir2, 1.07 eV on Ta2, 1.17 eV on Ta1, 1.62 eV on Te7, 1.69 eV on Te1, 2.28 eV on Te5, 2.34 eV on Te3, 2.45 eV on Te6, 2.54 eV on Te8, 2.66 eV on Te2 and 2.79 eV on Te4, in the growth that favours each. So those differences needn't be site preferences. The Cu prefers the site of Ir1 to that of Ta2 by 0.33 eV where the host is grown poorest in Ir or Ta, and the site of Ir1 to that of Ta2 by 0.60 eV where it is poorest in Te. At saturation the heat on Ir1 is 1.03 eV, with chemical potentials, counted from the elements at 0 K, of −0.29 eV for Cu and −1.03 eV for Ir, in equilibrium with solid TaTe₄ from the Materials Project and solid Cu₃TaTe₄ from the Materials Project. The higher the heat at saturation, the less dissolves.", "With the Cu on Ir1, relaxing moves the nearest atoms: 6 Te by between 0.11 Å inwards and 0.12 Å outwards; 2 Ta by 0.02 Å outwards. The Cu ends 0.06 Å off the site, and as nearest neighbours has 6 Te at 2.58 to 2.82 Å and 2 Ta at 3.09 Å. By the cell's stress and the host's bulk modulus, each atom of Cu would shrink the crystal by 0.8 Å³, or 3% of a mean atom's volume. The Cu has next to no moment.", "On Ir2 the Cu would change the volume by +0.0 Å³, and has 6 Te at 2.59 to 2.80 Å and 2 Ta at 3.06 Å. On Ta2 it would change the volume by +3.8 Å³, ends 0.77 Å off the site, and has 5 Te at 2.57 to 2.64 Å. On Ta1 it would change the volume by +3.7 Å³, ends 0.59 Å off the site, and has 5 Te at 2.56 to 2.71 Å. On Te7 it would change the volume by −8.8 Å³, and has 3 Ir at 2.54 Å and 2 Te at 3.01 Å.", "No site between the atoms was calculated. Each cell was relaxed again after the Cu had been pushed 0.3 Å off its place, so that no symmetry could hold it. That lowered the cell's energy by 0.09 eV for the lone Cu on Ta2 and 0.04 eV for the lone Cu on Ta1, and the results above are for those forms. A lower form may still have been missed. Zero-point motion and the entropy of vibrations are left out.", "Only the neutral solute was calculated. The host's bands only touch or overlap slightly, so the real crystal may have a gap, and a charged solute may then cost less.", "The remaining notes are on the crystal's structure and ground state.", "The ground state's bands, in r²SCAN+rVV10, touch or overlap only slightly, and that functional can close a real gap."]}, "run_times": {"this_property": ["Choice of a supercell: 1 s on 16 vCPUs (AMD EPYC).", "r²SCAN+rVV10 single point, 31 runs: from 55 s (24 atoms, 288 k-points) to 22 min (72 atoms, 96 k-points, spin-polarised) on 16 vCPUs (Intel Xeon), summing to 3.6 h.", "r²SCAN+rVV10 relaxation in a fixed cell, 46 runs (72 atoms, 8 k-points): from 57 s (5 steps) to 12 min (spin-polarised, 12 steps) on 16 vCPUs, summing to 2.5 h.", "Together these used 98 vCPU-hours.", "Its runs, timed or not, include those on the perfect crystal, but not any shared ones behind its elements' energies and its competing phases."]}}